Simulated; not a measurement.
{"material": "P-3m1 PtSe₂(0001) on Fm-3m CeO₂(111)", "family": "metals on semiconductors and insulators", "design": {"substrate": "CeO2", "film": "PtSe2", "fit": 1}, "method": "One abrupt interface between two stoichiometric slabs in vacuum, at 0 K, with the film strained to the substrate. Indices are on the axes of each space group's standard setting. Each crystal was relaxed beforehand in r²SCAN+rVV10 in VASP. The learned potential PET-MAD ranked its faces and endings, and with D3 chose the arrangement, and but for magnetic metals and some other magnets set the film's thinning and inner displacements and each slab's far face, which DFT holds as they are. r²SCAN+rVV10 in our DFT code (PAW, 480 eV, dipole correction) relaxed up to 6 Å on each side of the interface, and the same atoms of each slab alone, for up to three pairs of endings. The values are those of the pair with the highest work of separation less the cost of its two cuts, which is the potential's less what the bare slabs gain in DFT. Band edges are those of the unstrained bulk crystals in HSE06, plus any spin–orbit shift from r²SCAN in VASP, lined up by the atoms' potentials in each slab's middle, and followed to the interface along any field there.", "check_against_measurements": {"summary": "The barriers were compared with published measurements on 249 pairs, whatever face was measured and with a pair's two barriers related by its measured gap, and were 0.45 eV off for electrons and 0.53 for holes (root mean square), with the largest misses on wide gaps. Their differences between two substrates under one metal beat predicting none, though for electrons only narrowly without the gaps of over 5 eV, but those between two metals on one substrate didn't: they were 0.44 eV off against 0.38, though 70% of those measured at 0.2 eV or more had the right sign. The works were compared with those of 62 pairs, mostly from liquid drops on ceramics or glass and then raised by 28% (the median by which the solid metals' calculated surface energies exceed their liquids' measured surface tensions), and were 0.76 J/m² too high on average, most of all on nitrides, SiC and diamond, and their differences were worse than predicting none (1.04 against 0.54 J/m²). The dipole is unchecked. Where two metals' barriers were calculated to differ by 0.65 eV or more, the measured difference was typically a third of that, so a ranking of metals is the calculation's, and may not hold in real contacts. The 25 electron barriers that were calculated at 0.6 eV or less, with 1.5 eV or more for holes, were 0.5 eV too low on average. About a fifth of the library was added after this comparison: most of its magnets, ordered alloys and semimetals, every crystal of over 24 atoms, and those with Pr, Nd or a noble gas. Eleven electron barriers with those metals, seven of them Cr's, were then 0.77 eV off, or 0.43 without Cr on BN, which was 2.2 eV too low. Three more were stopped unfinished.", "properties": {"electron barrier": {"bar": "missed, with an error in a change of substrate of 0.63 eV, against a bar of 0.40 and 1.31 for predicting no change", "least_change_taken_as_resolved": "0.65 eV"}, "hole barrier": {"bar": "missed, with an error in a change of substrate of 0.80 eV, against a bar of 0.40 and 1.71 for predicting no change", "least_change_taken_as_resolved": "0.8 eV"}}, "failed": {"a barrier's change between two metals on one substrate": "an error of 0.44 eV, against a bar of 0.40 and 0.38 for predicting no change", "work of separation": "an error in a change of 1.04 J/m², against a bar of 0.45 and 0.54 for predicting no change"}}, "known_limit": "Against measurements of liquid metals on crystals with a gap, this method's works of separation did worse than predicting no change. They are those of ideal, clean faces, and can be many times the measured ones, above all on diamond, SiC and nitrides.", "warnings": ["Nothing tests how far the two crystals would react in time, or whether this interface could be grown. Other faces, endings or oxygen contents can give very different values."], "caution": "Some of these results are doubtful; see the notes after them.", "substrate": {"formula": "CeO2", "space_group": "Fm-3m", "lattice_lengths_A": [5.422, 5.422, 5.422], "face": "(111)", "cells_in_the_ending": 1, "outer_planes_before_relaxing": "O, Ce at 0.8 Å, O at 1.6 Å", "on_the_relaxed_bare_face": "each element's outermost atom lies at a depth of 0.0 Å for O and 0.8 Å for Ce", "hse06_gap_eV": 3.48, "r2scan_rvv10_gap_without_spin_orbit_coupling_eV": 2.23, "spin_orbit_coupling_included": true, "bare_ionisation_energy_eV": 7.22, "bare_electron_affinity_eV": 3.75}, "film": {"formula": "PtSe2", "space_group": "P-3m1", "lattice_lengths_A": [3.73, 3.73, 5.346], "face": "(0001)", "cells_in_the_ending": 1, "outer_planes_before_relaxing": "Se, Pt at 1.3 Å, Se at 2.6 Å", "on_the_relaxed_bare_face": "each element's outermost atom lies at a depth of 0.0 Å for Se and 1.2 Å for Pt", "note": "The lattice lengths are the unstrained crystal's, and the bare levels the strained film's.", "bare_work_function_eV": 5.01}, "fit": "1 cell of PtSe₂(0001) on 1 of CeO₂(111), with [1-210] along [10-1], in 12.7 Å² and 27 atoms; the film is strained by +2.8% and +2.8% in the plane and −4.1% along its normal", "values": {"electron_barrier_eV": 1.42, "hole_barrier_eV": 2.06, "work_of_separation_J_per_m2": 0.56, "shortest_distance_across_A": 3.23, "interface_dipole_eV": -0.16}, "standard_errors": {"electron_barrier_eV": 0.1, "hole_barrier_eV": 0.1, "interface_dipole_eV": 0.1}, "definitions": {"electron_barrier_eV": "The substrate's conduction edge less the Fermi level.", "hole_barrier_eV": "The Fermi level less the substrate's valence edge.", "work_of_separation_J_per_m2": "The energy to part the interface into two relaxed slabs, with the film still strained.", "shortest_distance_across_A": "The shortest distance between an atom of the substrate and one of the film.", "interface_dipole_eV": "How far joining raises the film's levels against the substrate's, from where a common vacuum level puts them.", "standard_errors": "Rough allowances for tied endings, a field in a slab, charge in r²SCAN's bands or a semimetal's gap on the k-mesh. They aren't statistical, and leave out the method's own error."}, "search": ["the learned potential PET-MAD, with D3's dispersion, relaxed 32 placings, and has a work of separation of 0.68 J/m² for this one", "CeO₂ ends, before relaxing and in one cell of its face, in O, Ce at 0.8 Å, O at 1.6 Å", "PtSe₂ ends, before relaxing and in one cell of its face, in Se, Pt at 1.3 Å, Se at 2.6 Å"], "other_endings": [], "bonding": "shortest distance across 3.23 Å (Se–Ce, the film's atom first); contacts within 1.17 times their covalent radii and 0.7 Å of both atoms' shortest: Se–Ce 7.9 per nm² at 3.23 Å", "structure": {"cell_A": [[3.834, 0.0, 0.0], [-1.917, 3.32, 0.0], [0.0, 0.0, 46.08]], "symbols": "O Ce O O Ce O O Ce O O Ce O O Ce O O Ce O Se Pt Se Se Pt Se Se Pt Se", "substrate_atoms": 18, "positions_from_the_learned_potential_A": [[0.0, 0.0, 6.93], [1.92, 1.11, 7.68], [0.0, 2.21, 8.48], [1.92, 1.11, 10.0], [-0.0, 2.22, 10.8], [1.92, 3.32, 11.57], [0.0, 2.21, 13.14], [0.0, 0.0, 13.92], [1.92, 1.11, 14.7], [0.0, 0.0, 16.27], [1.92, 1.11, 17.05], [0.0, 2.21, 17.83], [1.92, 1.11, 19.39], [-0.0, 2.21, 20.16], [1.92, 3.32, 20.95], [-0.0, 2.21, 22.48], [-1.92, 3.32, 23.28], [1.91, 1.1, 24.04], [1.92, 1.11, 39.15], [0.0, 2.22, 37.9], [0.0, 0.0, 36.67], [1.92, 1.11, 34.03], [0.0, 2.21, 32.78], [0.0, 0.0, 31.54], [1.92, 1.11, 28.95], [0.0, 2.22, 27.71], [0.0, 0.0, 26.5]], "relaxed_positions_A": [[0.0, 0.0, 6.93], [1.92, 1.11, 7.68], [0.0, 2.21, 8.48], [1.92, 1.11, 10.0], [-0.0, 2.22, 10.8], [1.92, 3.32, 11.57], [0.0, 2.21, 13.14], [0.0, 0.0, 13.92], [1.92, 1.11, 14.7], [0.0, 0.0, 16.27], [1.92, 1.11, 17.05], [0.0, 2.21, 17.83], [1.92, 1.11, 19.4], [-0.0, 2.21, 20.18], [1.92, 3.32, 20.97], [-0.0, 2.21, 22.51], [-1.92, 3.32, 23.29], [1.92, 1.11, 24.07], [1.92, 1.11, 39.12], [0.0, 2.22, 37.87], [0.0, 0.0, 36.64], [1.92, 1.11, 34.0], [0.0, 2.21, 32.75], [0.0, 0.0, 31.5], [1.92, 1.11, 29.0], [-0.0, 2.21, 27.76], [-0.0, 0.0, 26.53]], "largest_force_eV_per_A": 0.009}, "notes_on_the_results": {"warnings": ["PtSe₂ has few states at its Fermi level, which its faces, strain or doping can therefore move, and it's calculated without spin–orbit coupling. On this k-mesh its slab shows a gap of 0.20 eV, within which that level is unsure, and the standard errors allow half of it.", "The calculated cell of PtSe₂ differs in shape from its measured one by over 5%, so the fit and the strains may not be the real crystal's."]}, "run_times": ["structure search with the learned potential PET-MAD and D3 (27 atoms): 85 s on 16 vCPUs (AMD EPYC).", "r²SCAN+rVV10 potentials and edges of a bulk crystal in our DFT code (3 atoms): 14 s on 16 vCPUs (AMD EPYC).", "HSE06 band edges of a bulk crystal in our DFT code (3 atoms): 74 s on 16 vCPUs (AMD EPYC).", "r²SCAN+rVV10 relaxation of a slab in our DFT code, 2 runs (18 to 27 atoms): 70 to 1,010 s each on 16 vCPUs (AMD EPYC, Intel Xeon).", "r²SCAN+rVV10 single point of a slab in our DFT code, 2 runs (18 to 27 atoms): 272 to 976 s each on 16 vCPUs (Intel Xeon).", "r²SCAN+rVV10 relaxation of a slab in our DFT code (9 atoms): 30 s on 16 vCPUs (Intel Xeon).", "r²SCAN+rVV10 single point of a slab in our DFT code (9 atoms): 21 s on 16 vCPUs (AMD EPYC)."]}